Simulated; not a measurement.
{"formula": "FeAl3", "space_group": "P4_2/mnm", "property": "Raman spectrum", "method": {"name": "harmonic modes at Γ, from force constants, Born charges and Raman tensors by perturbation theory in r²SCAN, with Placzek's formula for a powder's areas at 532 nm and 300 K, off resonance", "program": "The DFT code, with our own scripts for the modes, their symmetries and their areas", "known_error": "In our tests on 40 insulators, half of 110 measured Raman lines were met within 1.4%, and nine in ten within 7%."}, "notes": ["Strongest means of largest area. Widths aren't calculated, and a narrow line may stand taller.", "The remaining notes are on the crystal's structure and ground state.", "r²SCAN puts the magnetic metals Cr, Fe and Co too low in energy beside many of their compounds, so one that has been made can seem unstable, most of all where that element is among its competing phases.", "In an intermetallic compound, boride, carbide or silicide of a transition metal, the gap in r²SCAN can be too wide as well as too narrow."], "caution": "Some of these results are doubtful; see the notes after them.", "values": {"lines_allowed_by_symmetry": 12, "strongest_line_cm-1": null, "strongest_line_percent_of_area": null, "strongest_line_efficiency_1e-9_per_cm_per_sr": null, "total_efficiency_1e-9_per_cm_per_sr": null, "lines": [{"frequency_cm-1": 174, "symmetry": "Eg", "area_percent_of_strongest": null, "kinetic_energy_and_motion": "Al 100%"}, {"frequency_cm-1": 222, "symmetry": "Eg", "area_percent_of_strongest": null, "kinetic_energy_and_motion": "Fe 76%, Al 24%"}, {"frequency_cm-1": 235, "symmetry": "B1g", "area_percent_of_strongest": null, "kinetic_energy_and_motion": "Fe 57%, Al 43%"}, {"frequency_cm-1": 246, "symmetry": "A1g", "area_percent_of_strongest": null, "kinetic_energy_and_motion": "Fe 55%, Al 45%"}, {"frequency_cm-1": 280, "symmetry": "Eg", "area_percent_of_strongest": null, "kinetic_energy_and_motion": "Al 94%"}, {"frequency_cm-1": 291, "symmetry": "A1g", "area_percent_of_strongest": null, "kinetic_energy_and_motion": "Al 90%"}, {"frequency_cm-1": 293, "symmetry": "B2g", "area_percent_of_strongest": null, "kinetic_energy_and_motion": "Al 93%"}, {"frequency_cm-1": 299, "symmetry": "B1g", "area_percent_of_strongest": null, "kinetic_energy_and_motion": "Al 57%, Fe 43%"}, {"frequency_cm-1": 356, "symmetry": "B2g", "area_percent_of_strongest": null, "kinetic_energy_and_motion": "Fe 87%"}, {"frequency_cm-1": 373, "symmetry": "Eg", "area_percent_of_strongest": null, "kinetic_energy_and_motion": "Al 81%, Fe 19%"}, {"frequency_cm-1": 412, "symmetry": "B2g", "area_percent_of_strongest": null, "kinetic_energy_and_motion": "Al 93%"}, {"frequency_cm-1": 438, "symmetry": "A1g", "area_percent_of_strongest": null, "kinetic_energy_and_motion": "Al 65%, Fe 35%"}], "optical_modes_by_where_symmetry_allows_them": {"Raman": "3A1g + 2B1g + 3B2g + 4Eg", "infrared": "3A2u + 8Eu", "neither Raman nor infrared": "2A1u + 2A2g + 4B1u + 2B2u"}, "mean_electronic_permittivity": 21.18}, "structure": {"cell": {"a": 6.239, "c": 6.265}, "sites": [["Fe", "4f", 0.1544, 0.1544, 0], ["Al", "4c", 0, 0.5, 0], ["Al", "8j", 0.344, 0.344, 0.2628]], "relaxed_in": "r²SCAN", "starting_structure": "a calculated one from the Alexandria database"}, "ground_state": {"method": "r²SCAN", "program": "dft", "energy_above_hull_meV_per_atom": 19, "magnetic_order": "none"}, "notes_on_the_results": {"notes": ["In r²SCAN the crystal has almost no gap, so any laser would be in resonance. So the lines' areas are unsettled, and nothing that rests on them counts as a value.", "By the unsettled areas, the line of largest area, at 246 cm⁻¹ and of symmetry A1g, has an efficiency of 84079 × 10⁻⁹ per cm and steradian, and 71% of the area of all the lines. Together, they have 118545 × 10⁻⁹ per cm and steradian.", "In the vibration at 246 cm⁻¹, with the largest move of an atom taken as 0.1 Å, the first-order changes of length include 0.00 to +0.04 Å for Fe–Al (2.35 to 2.44 Å long, and changing most at 2.36).", "For the three strongest lines by the unsettled areas, the sites with at least 15% of the kinetic energy are: Fe (55%) and Al2 (45%) in the A1g line at 246 cm⁻¹; Fe (76%) and Al2 (24%) in the Eg line at 222 cm⁻¹; Al2 (90%) in the A1g line at 291 cm⁻¹. An element's sites are numbered in the structure's order.", "With a least direct gap of only 0.88 eV in r²SCAN, the Raman strengths are rough, and in our test a gap of 1.2 eV gave ZnO the wrong strongest line. They grow fast as a gap narrows, so any error in the gap shows in them, and a laser of 2.33 eV that is near the real gap, or above it, gives other strengths, by resonance.", "A separate calculation of its harmonic spectrum, by frozen waves, found no imaginary mode at its own wavevectors."]}, "run_times": {"this_property": ["r²SCAN DFPT Γ-point phonons, permittivity and Born charges with their ground state (16 atoms, 5×5×5 k-mesh, further k-points of its own for the field's response): 42 s on 16 vCPUs (AMD EPYC).", "r²SCAN DFPT Raman tensors and χ⁽²⁾ with their ground state (16 atoms, 4×4×4 k-mesh, further k-points of its own for the field's response): 2.9 min on 16 vCPUs (AMD EPYC).", "Together these used 57 vCPU-minutes."]}}